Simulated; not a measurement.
{"formula": "CaMg4Ag", "space_group": "Pmma", "property": "surface energy and work function", "of": {"face": "(1 0 1)", "terminations": ["Mg, with Ca at 0.85 Å beneath it as cut", "Ca, with Mg at 0.32 Å beneath it as cut"]}, "method": {"name": "r²SCAN on a slab", "program": "dft", "known_error": "In our r²SCAN tests, work functions were 0.2 eV too low on average and up to 0.7 (37 faces of 16 crystals), and five elements' mean surface energies within 21% of measurement; compounds' are untested."}, "notes": ["The surface stress is rough: in our test on one face of a metal, it went from 0.8 to 1.9 N/m with the mesh and the thickness.", "The cut breaks 21.7 Ca–Mg (3.45 to 3.76 Å), 13.8 Mg–Mg (3.11 to 3.35 Å) and 2.0 Mg–Ag (2.71 Å) bonds per nm², for the two new faces together.", "The slab's two sides differ, so its energy and stress are their means, and any pair of numbers is in the order of the terminations.", "The slab is bare and stoichiometric. A learned potential (PET-OMat) chose its cut and starting positions, from which r²SCAN relaxed it, with its middle held. A reconstruction may have been missed, and no other thickness was tried."], "structure": {"cell": {"a": 8.807, "b": 4.337, "c": 7.694}, "sites": [["Ca", "2e", 0.25, 0, 0.3966], ["Mg", "2a", 0, 0, 0], ["Mg", "2f", 0.25, 0.5, 0.0485], ["Mg", "4j", 0.0594, 0.5, 0.6974], ["Ag", "2e", 0.25, 0, 0.7954]], "relaxed_in": "r²SCAN", "starting_structure": "a calculated one from the Alexandria database", "slab": {"atoms": 24, "thickness_A": 11.6, "surface_cell": {"a": 4.34, "b": 11.69, "gamma": 90.0}}}, "values": {"mean_surface_energy_J_per_m2": 0.78, "work_function_eV": [3.23, 3.07], "mean_tensile_surface_stress_averaged_over_directions_N_per_m": 0.2, "outer_atoms_move_out_from_slab_middle_A": [{"Mg": -0.06}, {"Ca": -0.29}]}, "ground_state": {"method": "r²SCAN", "program": "dft", "energy_above_hull_meV_per_atom": 18, "magnetic_order": "none"}, "notes_on_the_results": {"notes": ["Another cut of this face gives 0.77 J/m²."]}, "run_times": {"this_property": ["The learned potential PET-OMat, first guess at the structure, which DFT may not use (12 atoms): 8 s on 4 vCPUs (AMD EPYC).", "The learned potential PET-OMat, screening and relaxations of candidate slabs, 3 runs (at most 112 atoms): from 34 s (1 face) to 3.2 min (13 faces) on 16 vCPUs (AMD EPYC), summing to 4.7 min.", "r²SCAN relaxation in a fixed cell, 6 runs (cell with vacuum): from 43 s (24 atoms, 45 k-points, 4 steps) to 2.9 min (48 atoms, 27 k-points, 4 steps) on 16 vCPUs, summing to 8.1 min.", "r²SCAN single point, 11 runs: from 24 s (12 atoms, 832 k-points) to 3.6 min (48 atoms, 52 k-points, cell with vacuum) on 16 vCPUs (Intel Xeon), summing to 15 min.", "Together these used 7.5 vCPU-hours.", "These runs were for 6 cuts of its faces together."]}}